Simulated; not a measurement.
{"formula": "LiCuIn2S4", "space_group": "I-4", "property": "band gap", "method": {"name": "HSE06, without phonons or spin–orbit coupling, but for the values that name the coupling", "program": "dft", "known_error": "In our tests on 80 compounds of Cu or Ag, HSE06 missed the measured gap by 0.35 eV on average, and was usually too narrow."}, "structure": {"cell": {"a": 5.59, "c": 11.224}, "sites": [["Li", "2a", 0, 0, 0], ["Cu", "2c", 0, 0.5, 0.25], ["In", "2b", 0, 0, 0.5], ["In", "2d", 0, 0.5, 0.75], ["S", "8g", 0.2323, 0.258, 0.1286]], "relaxed_in": "r²SCAN", "starting_structure": "a calculated one, made by putting other elements into a structure from the Materials Project or the Crystallography Open Database and relaxing it with the learned potential PET-OMat"}, "values": {"band_gap_eV": 2.0, "gap_type": "direct", "valence_top_at": "Γ", "conduction_bottom_at": "Γ", "least_direct_gap_eV": 2.0, "band_gap_with_spin_orbit_eV": 1.97}, "ground_state": {"method": "r²SCAN", "program": "dft", "energy_above_hull_meV_per_atom": 4, "band_gap_eV": 1.15, "magnetic_order": "none"}, "notes_on_the_results": {"notes": ["The gap with spin–orbit coupling is HSE06's, less the 0.03 eV that the coupling takes from the gap in r²SCAN on this structure."]}, "run_times": {"this_property": ["HSE06 single point with band energies (8 atoms, 5×5×5 k-mesh, bands at 4 k-points): 26 s on 16 vCPUs (Intel Xeon 6975P-C).", "r²SCAN+SOC single point with band energies (8 atoms, 4×4×4 k-mesh, with a search for the band edges over many further k-points): 15 s on 16 vCPUs (Intel Xeon).", "Together these used 11 vCPU-minutes.", "Of these, the runs added for a study of the band edges with spin–orbit coupling (methods run: r²SCAN+SOC) used 4.0 vCPU-minutes.", "A calculation may also rest on runs that weren't added for it."]}}